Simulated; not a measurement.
{"formula": "Ta9NbO25", "space_group": "I-4", "property": "dielectric response", "method": {"name": "r²SCAN perturbation theory, at 0 K", "program": "dft", "known_error": "In our tests against measurements, in r²SCAN, electronic permittivities under 5, in transition metals' compounds, were typically 10% off (4 crystals), and static ones from 20 to 40 were 16% off (20, mostly measured at room temperature)."}, "notes": ["The indices and the reflectance, at normal incidence, hold well below the gap and above the vibrations, and the polarisability is by Clausius and Mossotti's relation. A single permittivity is a mean over directions, and the single index and the reflectance follow from the mean electronic permittivity. The principal indices are listed lowest first, and the birefringence is their spread.", "Tensors have x along a and y in the plane of a and b, and a Born tensor is that of the atom at its site's listed position, with a row for each direction of the field. An element's sites are numbered in the structure's order.", "The listed frequencies are harmonic, at Γ and transverse, with each degenerate set given once. Stability away from Γ wasn't calculated.", "The static permittivity is for a cell that keeps its shape, so it leaves out any part from a piezoelectric strain.", "The values leave out spin–orbit coupling.", "The remaining notes are on the crystal's structure and ground state.", "In a wide-gap oxide of Ti, V, Nb, Ta, Mo or W, the gap in r²SCAN is typically 0 to 15% below the measured edge of absorption, by our tests."], "caution": "Some of these results are doubtful; see the notes after them.", "structure": {"cell": {"a": 15.835, "c": 3.821}, "sites": [["Ta", "2a", 0, 0, 0], ["Ta", "8g", 0.1008, 0.22, 0.0051], ["Ta", "8g", 0.1207, 0.6795, 0.9912], ["Nb", "2c", 0, 0.5, 0.25], ["O", "2b", 0, 0, 0.5], ["O", "8g", 0.0129, 0.7217, 0.9999], ["O", "8g", 0.0507, 0.1157, 0.0031], ["O", "8g", 0.0598, 0.4221, 0.5085], ["O", "8g", 0.1124, 0.2517, 0.5048], ["O", "8g", 0.1497, 0.6606, 0.4936], ["O", "8g", 0.177, 0.7859, 0.9957]], "relaxed_in": "r²SCAN", "starting_structure": "a guess, made by putting other elements into another crystal's structure, and relaxing or resizing it with learned potentials"}, "values": {"static_permittivity": 35.0, "electronic_permittivity": 4.66, "ionic_permittivity": 30.3, "refractive_index": 2.16, "principal_refractive_indices": [2.114, 2.181, 2.181], "birefringence": 0.067, "reflectance_below_the_gap": 0.135, "electronic_polarisability_Å3_per_formula_unit": 62.9, "static_permittivity_tensor": [[32.1, 0, 0], [0, 32.1, 0], [0, 0, 40.8]], "electronic_permittivity_tensor": [[4.76, 0, 0], [0, 4.76, 0], [0, 0, 4.47]], "born_charges_e": [{"site": "Ta1", "mean": 8.84, "tensor": [[8.31, 0.44, 0], [-0.44, 8.31, 0], [0, 0, 9.89]]}, {"site": "Ta2", "mean": 7.32, "tensor": [[8.25, -0.41, 0.03], [-0.71, 6.95, 0.01], [-0.2, -0.05, 6.77]]}, {"site": "Ta3", "mean": 7.24, "tensor": [[7.25, 1.07, -0.09], [0.8, 7.85, 0.14], [-0.1, -0.45, 6.63]]}, {"site": "Nb", "mean": 5.28, "tensor": [[5.75, -1.25, 0], [1.25, 5.75, 0], [0, 0, 4.33]]}, {"site": "O1", "mean": -3.46, "tensor": [[-1.39, -0.07, 0], [0.07, -1.39, 0], [0, 0, -7.59]]}, {"site": "O2", "mean": -2.78, "tensor": [[-5.35, 1.77, 0.1], [1.84, -2.01, -0.03], [-0.18, 0.1, -0.99]]}, {"site": "O3", "mean": -2.82, "tensor": [[-2.24, -2.12, -0.02], [-1.79, -5.23, -0.03], [0.04, 0.04, -1.01]]}, {"site": "O4", "mean": -2.62, "tensor": [[-3.97, 2.07, -1.03], [1.68, -2.26, 0.74], [-0.65, 0.59, -1.65]]}, {"site": "O5", "mean": -2.98, "tensor": [[-1.56, -0.32, 0], [-0.4, -2.23, -0.02], [0.01, 0.05, -5.15]]}, {"site": "O6", "mean": -2.98, "tensor": [[-2.3, 0.37, 0.05], [0.35, -1.62, -0.06], [0.07, 0, -5.02]]}, {"site": "O7", "mean": -3.04, "tensor": [[-2.16, -2.31, -0.02], [-2.09, -5.71, -0.05], [0.04, 0.12, -1.24]]}], "infrared_active_frequencies_cm-1": [36, 59, 82, 83, 93, 102, 103, 132, 152, 161, 162, 171, 177, 192, 196, 202, 221, 226, 231, 234, 249, 250, 260, 261, 268, 269, 282, 296, 302, 319, 355, 362, 399, 400, 410, 442, 449, 466, 482, 512, 524, 549, 650, 655, 665, 669, 709, 713, 835, 895, 996, 1011], "permittivity_that_each_adds": [5.41, 0.03, 0.02, 1.05, 0.0, 0.01, 0.56, 1.48, 0.26, 1.05, 0.01, 3.24, 0.02, 0.38, 1.48, 1.39, 2.65, 0.48, 0.66, 2.04, 1.41, 0.01, 0.0, 1.51, 0.03, 0.0, 0.06, 0.01, 0.07, 0.83, 0.01, 0.0, 0.0, 0.03, 0.16, 0.01, 0.33, 0.1, 0.0, 0.01, 1.39, 0.32, 0.01, 0.48, 0.31, 0.02, 0.59, 0.01, 0.39, 0.0, 0.0, 0.0], "other_optical_frequencies_cm-1": [58, 79, 100, 115, 149, 177, 180, 237, 242, 252, 274, 277, 288, 343, 355, 410, 447, 474, 526, 649, 654, 913, 949, 1021], "highest_polar_longitudinal_frequency_cm-1": 1012}, "ground_state": {"method": "r²SCAN", "program": "dft", "energy_above_hull_meV_per_atom": 0, "magnetic_order": "none"}, "notes_on_the_results": {"notes": ["The k-mesh may be coarse for the vibrations. It wasn't refined further, since a small error in their forces would change the static permittivity by under 4%.", "Of the 30.3 that the ions add to the mean permittivity, 5.41 comes from the vibration at 36 cm⁻¹ (kinetic energy 93% Ta), 3.24 from that at 171 cm⁻¹ (51% Ta and 48% O) and 2.65 from that at 221 cm⁻¹ (56% O and 41% Ta). The polar vibrations' mean frequency, weighted by what each adds and taken over inverse squares, is 78 cm⁻¹.", "The lowest optical vibration's kinetic energy is 93% Ta, and the highest one's 97% O."]}, "run_times": {"this_property": ["r²SCAN DFPT Γ-point phonons, permittivity and Born charges with their ground state (35 atoms, 24 k-points, further k-points of its own for the field's response): 2.2 min on 16 vCPUs (AMD EPYC)."]}}